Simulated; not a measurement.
{"subject": "A step of wet etching: the Si–N bond of SiF₃–NHSiH₃, attacked in water by H₃PO₄ with H₃O⁺, with 3 further water molecules", "context": "The cluster is a free molecule that stands for one site of silicon nitride, with no lattice to hold it. The etchant is met in hot phosphoric acid. Clusters and etchants are crossed systematically, so this needn't be a workable etch, and one step's rate isn't a film's etch rate.", "cluster_smiles": "F[Si:1](F)(F)[NH:2][SiH3]", "etchant_smiles": "[OH:3]P(O)(O)=O.[OH3+]", "numbered_atoms": "1 is the centre, 2 leaves it, and 3 or an atom like it attacks. Protons on N, O, S and halogens are free to move, so the names are of the starting forms.", "total_charge": 1, "method": {"search": "A learned potential (OrbMol-v2), with a correction for the solvent that we fitted to DFT, searched at random for the complexes, intermediates and saddles, with protons passing directly or by way of the other molecules. It kept only paths on which the named etchant breaks the named bond, though a water may bind the centre too, and which leave the cluster's other bonds whole. So an attack by another of the molecules, on another bond or on a capping group may be faster. Most of that search ran on a quicker network that we taught to copy the potential, which then refined the lowest. All structures are closed shells, so no path by way of radicals, or of the solid's own electrons and holes, was searched.", "structures_and_vibrations": "B3LYP-D4 in PySCF, in a C-PCM continuum of water with SMD's radii (but at least 2 Å for metals), then converged the lowest candidates, followed each saddle downhill to both its ends by relaxations in short steps, and gave the vibrations, by differences of its forces. Its basis is def2-SVP on H to F, and def2-TZVP on heavier atoms without the main groups' f functions, with diffuse functions on N, chalcogens and halogens. Every structure, vibration and energy here is from DFT or beyond. ", "energies": "Final energies are single points by PySCF, in the def2-TZVPD basis with density fitting, in SMD's continuum of water at 25 °C, with SMD18's radii for Br and I and at least 2 Å for each metal. Elements past Kr have def2's scalar-relativistic core potentials, and there is no other relativity, no spin–orbit coupling and no counterpoise correction. The second continuum is C-PCM, with 1.2 times the van der Waals radii (1.32 Å for H, and at least 2.4 Å for metals) and no surface tensions. The values in a vacuum are on the same structures. There most ions with two or more negative charges don't bind their last electrons, which only the basis holds in. CCSD(T) is a composite estimate of its basis limit in a vacuum, with ωB97M-V's solvation energy added: Hartree–Fock in quadruple zeta, MP2's correlation extrapolated from triple and quadruple zeta (both by PySCF), and Psi4's DLPNO-CCSD(T) less its local MP2 in triple zeta, with its normal cut-offs, but for a tight one on pairs and looser ones on triples. The bases are jun-cc-pV(n+d)Z for H, B to F and Al to Cl, cc-pwCVnZ for the d block, and aug-cc-pwCVnZ less its highest diffuse shell for the heavier p block, with core potentials from Cu on. The d block's outer cores and the heavier p block's d shells are correlated, and other cores are frozen. On 14 small reactions of ours, the local approximation was 0.014 eV (0.6% of their mean size) from canonical CCSD(T) on average, and at most 0.04 eV (3%), and bound every complex a little too weakly.", "charges_and_bond_orders": "Charges, Wiberg's bond orders (both in intrinsic atomic orbitals) and frontier levels are ωB97M-V's in SMD. Atoms are numbered by their lines in that point's own structure, and angles are in degrees.", "free_energies": "A free energy adds to each method's energy the zero-point and thermal terms of a rigid rotor and harmonic oscillator, with Grimme's free-rotor entropy for soft modes, at 1 mol/L. Each state is the lowest arrangement that was found for it, with no symmetry number or entropy of conformers, so values are for one bond. Changes of conformer and of hydrogen bonds, the moves of protons away from an intermediate's centre or within the reactants' and products' complexes, and a metal's uptake of water are all taken to be fast.", "barriers_and_rates": "The barrier is the largest rise in free energy along the path, from the separate reactants, their complex, or any intermediate that is reached before that rise's top. B3LYP-D4, with estimated thermal terms, judges which minima off the path are so reached. But where such a minimum seemed deep enough to raise the barrier, and its way in lay within about 30 kJ/mol of that top, ωB97M-V at 25 °C settles it for all methods. Every method's barrier is along the path that is lowest by ωB97M-V, which needn't be its own lowest. Rates are Eyring's, with no tunnelling or recrossing. The continuum is that of pure water at 25 °C at every temperature, which is a rough stand-in for a hot or concentrated bath, and its own entropy is counted in the energy. Bringing molecules together costs a gas's entropy here, so a barrier from the separate reactants probably grows too fast with temperature, by roughly 15 kJ/mol in 100 K, and these rates give no reliable activation energy."}, "known_errors": "These calculations missed their check against measurements, in every method. On 31 measured rates of molecules in water, ωB97M-V's barriers are 13 kJ/mol (17%) off on average, which is over a hundredfold in rate. It orders 49 of 53 clearly different pairs of molecules' rates rightly, but its differences are about as far off as the measured ones are large. Against 19 etch rates of Si, Ge and their compounds, each taken as one site's barrier, it's 27 kJ/mol (30%) off, and orders only 16 of 21 clear pairs rightly, so it doesn't predict selectivities. Its 22 activation energies are 30 kJ/mol (51%) too low on average. No molecule tested an oxidation, fluoride's attack on Si, or any bond of Si or Ge but Si–O, and nothing tested HfO₂, ZrO₂, a low-k film or any III–V compound but AlN. For Si–N bonds, ωB97M-V's barriers are 38 kJ/mol (40%) too low on average against six etch rates of silicon nitride, and they wrongly make it faster than silica in dilute HF. In our own tests, three new searches in place of the one, with an earlier and less thorough way of following them up, moved 102 barriers by 4 kJ/mol (6%) on average, 13 of them by over 10, and by at most 26. Converging and vibrating the structures again in a triple-zeta basis on every atom moved 21 smaller cases' barriers by 1.2 kJ/mol (1.4%) on average, and by at most 4. The forces leave out the grid's response. Adding it, on a finer grid, moved 34 structures' free energies by 0.3 kJ/mol on average (0.4% of a typical barrier), and by at most 3.", "separate_reactants": {"about": "The zero of every level is the cluster alone at 1 mol/L, and the etchant together with its waters at 1 mol/L, each in the continuum. That leaves out the coming together of H₃PO₄ and H₃O⁺ from a dilute bath, whose free energy is +10 kJ/mol by ωB97M-V at 1 mol/L, from three waters round each. The etchant's waters are arranged as in a further search, for forms with fewer hydrogen bonds, whose softer vibrations lower the free energy. ", "cluster": {"centre": "Si2", "centre's_charge": 2.09, "centre's_neighbours": [{"atoms": "Si2–N5", "group": "NH(Si), which leaves", "length_ang": 1.665, "bond_order": 0.86, "charge": -1.22, "hydrogen_bonds_accepted": 0}, {"atoms": "Si2–F1", "group": "F", "length_ang": 1.595, "bond_order": 0.65, "charge": -0.57, "hydrogen_bonds_accepted": 0, "angle_from_the_leaving_atom": 115}, {"atoms": "Si2–F3", "group": "F", "length_ang": 1.59, "bond_order": 0.65, "charge": -0.57, "hydrogen_bonds_accepted": 0, "angle_from_the_leaving_atom": 111}, {"atoms": "Si2–F4", "group": "F", "length_ang": 1.592, "bond_order": 0.65, "charge": -0.57, "hydrogen_bonds_accepted": 0, "angle_from_the_leaving_atom": 113}], "highest_filled_eV": -10.574, "lowest_empty_eV": 0.729, "imaginary_modes_counted_as_real_per_cm": ["52i"]}, "etchant_with_its_waters": {"molecules": "H₄PO₄⁺ + 4 H₂O", "highest_filled_eV": -12.009, "imaginary_modes_counted_as_real_per_cm": ["22i"]}}, "mechanism": "associative: the centre takes a new group, and the bond breaks afterwards", "lowest_path_found": [{"point": "the reactants' complex", "molecules": "Si₂H₄NF₃ + H₃PO₄ + H₃O⁺ + 3 H₂O", "free_energy_at_25_C_kJ_per_mol": {"ωB97M-V": 39.8, "PBE0-D3(BJ)": 42.3, "r²SCAN-D4": 40.0, "LC-ωPBE-D3(BJ)": 45.4, "ωB97M-V in C-PCM": 57.9}, "energy_without_thermal_terms_by_ωB97M-V_kJ_per_mol": -51.4, "centre": "Si2", "centre's_charge": 2.03, "centre's_neighbours": [{"atoms": "Si2–N5", "group": "NH(Si), which leaves", "length_ang": 1.674, "bond_order": 0.86, "charge": -1.2, "hydrogen_bonds_accepted": 0}, {"atoms": "Si2–F1", "group": "F", "length_ang": 1.597, "bond_order": 0.64, "charge": -0.57, "hydrogen_bonds_accepted": 0, "angle_from_the_leaving_atom": 120}, {"atoms": "Si2–F3", "group": "F", "length_ang": 1.605, "bond_order": 0.62, "charge": -0.57, "hydrogen_bonds_accepted": 1, "angle_from_the_leaving_atom": 121}, {"atoms": "Si2–F4", "group": "F", "length_ang": 1.614, "bond_order": 0.62, "charge": -0.59, "hydrogen_bonds_accepted": 0, "angle_from_the_leaving_atom": 104}]}, {"point": "saddle 1", "what": "Between the two ends of its descents, Si2–O11 forms.", "unstable_mode_per_cm": "144i", "that_mode_mostly_changes": ["Si2–O11"], "free_energy_at_25_C_kJ_per_mol": {"ωB97M-V": 38.9, "PBE0-D3(BJ)": 42.2, "r²SCAN-D4": 39.5, "LC-ωPBE-D3(BJ)": 44.5, "ωB97M-V in C-PCM": 57.4}, "energy_without_thermal_terms_by_ωB97M-V_kJ_per_mol": -51.9, "note": "By ωB97M-V, with the thermal terms, it lies under a neighbouring minimum, and so is no barrier from that side.", "centre": "Si2", "centre's_charge": 2.01, "centre's_neighbours": [{"atoms": "Si2–N5", "group": "NH(Si), which leaves", "length_ang": 1.68, "bond_order": 0.86, "charge": -1.2, "hydrogen_bonds_accepted": 0}, {"atoms": "Si2–F1", "group": "F", "length_ang": 1.613, "bond_order": 0.62, "charge": -0.57, "hydrogen_bonds_accepted": 0, "angle_from_the_leaving_atom": 122}, {"atoms": "Si2–F3", "group": "F", "length_ang": 1.613, "bond_order": 0.61, "charge": -0.57, "hydrogen_bonds_accepted": 1, "angle_from_the_leaving_atom": 122}, {"atoms": "Si2–F4", "group": "F", "length_ang": 1.629, "bond_order": 0.6, "charge": -0.6, "hydrogen_bonds_accepted": 0, "angle_from_the_leaving_atom": 101}, {"atoms": "Si2–O11", "group": "O(P)", "length_ang": 2.247, "bond_order": 0.22, "charge": -0.96, "hydrogen_bonds_accepted": 1, "angle_from_the_leaving_atom": 82}]}, {"point": "intermediate 1", "what": "an adduct", "molecules": "Si₂H₇PNO₄F₃ + H₃O⁺ + 3 H₂O", "free_energy_at_25_C_kJ_per_mol": {"ωB97M-V": 28.2, "PBE0-D3(BJ)": 29.1, "r²SCAN-D4": 28.3, "LC-ωPBE-D3(BJ)": 29.5, "ωB97M-V in C-PCM": 54.4}, "energy_without_thermal_terms_by_ωB97M-V_kJ_per_mol": -64.6, "centre": "Si2", "centre's_charge": 1.97, "centre's_neighbours": [{"atoms": "Si2–N5", "group": "NH(Si), which leaves", "length_ang": 1.702, "bond_order": 0.81, "charge": -1.2, "hydrogen_bonds_accepted": 0}, {"atoms": "Si2–F1", "group": "F", "length_ang": 1.642, "bond_order": 0.58, "charge": -0.58, "hydrogen_bonds_accepted": 1, "angle_from_the_leaving_atom": 125}, {"atoms": "Si2–F3", "group": "F", "length_ang": 1.655, "bond_order": 0.56, "charge": -0.56, "hydrogen_bonds_accepted": 1, "angle_from_the_leaving_atom": 122}, {"atoms": "Si2–F4", "group": "F", "length_ang": 1.675, "bond_order": 0.54, "charge": -0.63, "hydrogen_bonds_accepted": 0, "angle_from_the_leaving_atom": 94}, {"atoms": "Si2–O11", "group": "O(P)", "length_ang": 1.832, "bond_order": 0.44, "charge": -0.96, "hydrogen_bonds_accepted": 0, "angle_from_the_leaving_atom": 89}], "imaginary_modes_counted_as_real_per_cm": ["17i"]}, {"point": "saddle 2", "what": "Between the two ends of its descents, H26 moves from O13 to N5.", "unstable_mode_per_cm": "830i", "that_mode_mostly_changes": ["N5–H26", "O13–H26"], "free_energy_at_25_C_kJ_per_mol": {"ωB97M-V": 46.0, "PBE0-D3(BJ)": 39.1, "r²SCAN-D4": 36.5, "LC-ωPBE-D3(BJ)": 41.0, "ωB97M-V in C-PCM": 71.5}, "energy_without_thermal_terms_by_ωB97M-V_kJ_per_mol": -47.9, "centre": "Si2", "centre's_charge": 1.99, "centre's_neighbours": [{"atoms": "Si2–N5", "group": "NH(Si), which leaves", "length_ang": 1.777, "bond_order": 0.65, "charge": -1.1, "hydrogen_bonds_accepted": 1}, {"atoms": "Si2–F1", "group": "F", "length_ang": 1.627, "bond_order": 0.62, "charge": -0.58, "hydrogen_bonds_accepted": 0, "angle_from_the_leaving_atom": 120}, {"atoms": "Si2–F3", "group": "F", "length_ang": 1.647, "bond_order": 0.57, "charge": -0.56, "hydrogen_bonds_accepted": 1, "angle_from_the_leaving_atom": 121}, {"atoms": "Si2–F4", "group": "F", "length_ang": 1.671, "bond_order": 0.55, "charge": -0.63, "hydrogen_bonds_accepted": 0, "angle_from_the_leaving_atom": 92}, {"atoms": "Si2–O11", "group": "O(P)", "length_ang": 1.774, "bond_order": 0.5, "charge": -0.98, "hydrogen_bonds_accepted": 0, "angle_from_the_leaving_atom": 89}], "other_changing_bonds": [{"atoms": "N5–H26", "length_ang": 1.362, "bond_order": 0.36}, {"atoms": "O13–H26", "length_ang": 1.174, "bond_order": 0.46}]}, {"point": "intermediate 2", "what": "an adduct", "molecules": "Si₂H₇PNO₄F₃ + H₃O⁺ + 3 H₂O", "free_energy_at_25_C_kJ_per_mol": {"ωB97M-V": 2.1, "PBE0-D3(BJ)": -1.5, "r²SCAN-D4": -3.8, "LC-ωPBE-D3(BJ)": -0.7, "ωB97M-V in C-PCM": 18.6}, "energy_without_thermal_terms_by_ωB97M-V_kJ_per_mol": -95.1, "centre": "Si2", "centre's_charge": 2.02, "centre's_neighbours": [{"atoms": "Si2–N5", "group": "NH₂(Si), which leaves", "length_ang": 1.924, "bond_order": 0.47, "charge": -0.95, "hydrogen_bonds_accepted": 0}, {"atoms": "Si2–F1", "group": "F", "length_ang": 1.62, "bond_order": 0.62, "charge": -0.59, "hydrogen_bonds_accepted": 0, "angle_from_the_leaving_atom": 88}, {"atoms": "Si2–F3", "group": "F", "length_ang": 1.619, "bond_order": 0.61, "charge": -0.58, "hydrogen_bonds_accepted": 0, "angle_from_the_leaving_atom": 89}, {"atoms": "Si2–F4", "group": "F", "length_ang": 1.673, "bond_order": 0.55, "charge": -0.6, "hydrogen_bonds_accepted": 1, "angle_from_the_leaving_atom": 179}, {"atoms": "Si2–O11", "group": "O(P)", "length_ang": 1.667, "bond_order": 0.63, "charge": -0.97, "hydrogen_bonds_accepted": 0, "angle_from_the_leaving_atom": 87}]}, {"point": "saddle 3", "what": "Between the two ends of its descents, Si2–O12 forms and H20 moves from O12 to O7.", "unstable_mode_per_cm": "83i", "that_mode_mostly_changes": ["Si2–O12"], "free_energy_at_25_C_kJ_per_mol": {"ωB97M-V": 10.6, "PBE0-D3(BJ)": 13.0, "r²SCAN-D4": 8.8, "LC-ωPBE-D3(BJ)": 9.6, "ωB97M-V in C-PCM": 16.5}, "energy_without_thermal_terms_by_ωB97M-V_kJ_per_mol": -79.6, "centre": "Si2", "centre's_charge": 2.0, "centre's_neighbours": [{"atoms": "Si2–N5", "group": "NH₂(Si), which leaves", "length_ang": 1.911, "bond_order": 0.49, "charge": -0.95, "hydrogen_bonds_accepted": 0}, {"atoms": "Si2–F1", "group": "F", "length_ang": 1.634, "bond_order": 0.6, "charge": -0.59, "hydrogen_bonds_accepted": 0, "angle_from_the_leaving_atom": 87}, {"atoms": "Si2–F3", "group": "F", "length_ang": 1.65, "bond_order": 0.58, "charge": -0.6, "hydrogen_bonds_accepted": 0, "angle_from_the_leaving_atom": 167}, {"atoms": "Si2–F4", "group": "F", "length_ang": 1.616, "bond_order": 0.6, "charge": -0.59, "hydrogen_bonds_accepted": 0, "angle_from_the_leaving_atom": 95}, {"atoms": "Si2–O11", "group": "O(P)", "length_ang": 1.715, "bond_order": 0.56, "charge": -0.96, "hydrogen_bonds_accepted": 0, "angle_from_the_leaving_atom": 84}, {"atoms": "Si2–O12", "group": "OH₂", "length_ang": 2.884, "bond_order": 0.06, "charge": -0.71, "hydrogen_bonds_accepted": 1, "angle_from_the_leaving_atom": 88}], "other_changing_bonds": [{"atoms": "O7–H20", "length_ang": 1.053, "bond_order": 0.6}, {"atoms": "O12–H20", "length_ang": 1.448, "bond_order": 0.23}], "other_imaginary_modes_counted_as_real_per_cm": ["93i", "26i"]}, {"point": "intermediate 3", "what": "an adduct", "molecules": "Si₂H₁₀PNO₅F₃⁺ + 3 H₂O", "free_energy_at_25_C_kJ_per_mol": {"ωB97M-V": -26.4, "PBE0-D3(BJ)": -20.8, "r²SCAN-D4": -26.7, "LC-ωPBE-D3(BJ)": -28.1, "ωB97M-V in C-PCM": -10.7}, "energy_without_thermal_terms_by_ωB97M-V_kJ_per_mol": -130.0, "centre": "Si2", "centre's_charge": 1.95, "centre's_neighbours": [{"atoms": "Si2–N5", "group": "NH₂(Si), which leaves", "length_ang": 1.935, "bond_order": 0.46, "charge": -0.94, "hydrogen_bonds_accepted": 0}, {"atoms": "Si2–F1", "group": "F", "length_ang": 1.669, "bond_order": 0.54, "charge": -0.63, "hydrogen_bonds_accepted": 0, "angle_from_the_leaving_atom": 88}, {"atoms": "Si2–F3", "group": "F", "length_ang": 1.662, "bond_order": 0.56, "charge": -0.62, "hydrogen_bonds_accepted": 0, "angle_from_the_leaving_atom": 178}, {"atoms": "Si2–F4", "group": "F", "length_ang": 1.686, "bond_order": 0.52, "charge": -0.6, "hydrogen_bonds_accepted": 1, "angle_from_the_leaving_atom": 88}, {"atoms": "Si2–O11", "group": "O(P)", "length_ang": 1.776, "bond_order": 0.48, "charge": -0.96, "hydrogen_bonds_accepted": 0, "angle_from_the_leaving_atom": 87}, {"atoms": "Si2–O12", "group": "OH₂", "length_ang": 1.871, "bond_order": 0.41, "charge": -0.69, "hydrogen_bonds_accepted": 0, "angle_from_the_leaving_atom": 87}], "imaginary_modes_counted_as_real_per_cm": ["16i"]}, {"point": "saddle 4", "what": "Between the two ends of its descents, Si2–N5 breaks and H27 moves from O12 to O13.", "unstable_mode_per_cm": "43i", "that_mode_mostly_changes": ["Si2–N5"], "free_energy_at_25_C_kJ_per_mol": {"ωB97M-V": 27.4, "PBE0-D3(BJ)": 33.7, "r²SCAN-D4": 26.5, "LC-ωPBE-D3(BJ)": 31.0, "ωB97M-V in C-PCM": 50.2}, "energy_without_thermal_terms_by_ωB97M-V_kJ_per_mol": -62.5, "centre": "Si2", "centre's_charge": 2.02, "centre's_neighbours": [{"atoms": "Si2–N5", "group": "NH₂(Si), which leaves", "length_ang": 3.293, "bond_order": 0.03, "charge": -1.02, "hydrogen_bonds_accepted": 0}, {"atoms": "Si2–F1", "group": "F", "length_ang": 1.67, "bond_order": 0.55, "charge": -0.63, "hydrogen_bonds_accepted": 0, "angle_from_the_leaving_atom": 82}, {"atoms": "Si2–F3", "group": "F", "length_ang": 1.622, "bond_order": 0.6, "charge": -0.6, "hydrogen_bonds_accepted": 0, "angle_from_the_leaving_atom": 176}, {"atoms": "Si2–F4", "group": "F", "length_ang": 1.63, "bond_order": 0.6, "charge": -0.59, "hydrogen_bonds_accepted": 0, "angle_from_the_leaving_atom": 68}, {"atoms": "Si2–O11", "group": "O(P)", "length_ang": 1.804, "bond_order": 0.47, "charge": -0.96, "hydrogen_bonds_accepted": 0, "angle_from_the_leaving_atom": 93}, {"atoms": "Si2–O12", "group": "OH", "length_ang": 1.675, "bond_order": 0.67, "charge": -0.84, "hydrogen_bonds_accepted": 1, "angle_from_the_leaving_atom": 69}], "other_changing_bonds": [{"atoms": "O12–H27", "length_ang": 1.498, "bond_order": 0.19}, {"atoms": "O13–H27", "length_ang": 1.035, "bond_order": 0.63}], "other_imaginary_modes_counted_as_real_per_cm": ["29i"]}, {"point": "the products' complex", "molecules": "SiH₃PO₅F₃⁻ + SiH₆N⁺ + H₃O⁺ + 2 H₂O", "free_energy_at_25_C_kJ_per_mol": {"ωB97M-V": -28.2, "PBE0-D3(BJ)": -29.9, "r²SCAN-D4": -32.3, "LC-ωPBE-D3(BJ)": -28.5, "ωB97M-V in C-PCM": -16.2}, "energy_without_thermal_terms_by_ωB97M-V_kJ_per_mol": -127.2, "centre": "Si2", "centre's_charge": 2.03, "centre's_neighbours": [{"atoms": "Si2–N5", "group": "NH₃(Si), which leaves", "length_ang": 6.393, "bond_order": 0, "charge": -0.79, "hydrogen_bonds_accepted": 0}, {"atoms": "Si2–F1", "group": "F", "length_ang": 1.627, "bond_order": 0.6, "charge": -0.6, "hydrogen_bonds_accepted": 0}, {"atoms": "Si2–F3", "group": "F", "length_ang": 1.684, "bond_order": 0.54, "charge": -0.64, "hydrogen_bonds_accepted": 0}, {"atoms": "Si2–F4", "group": "F", "length_ang": 1.63, "bond_order": 0.6, "charge": -0.6, "hydrogen_bonds_accepted": 0}, {"atoms": "Si2–O11", "group": "O(P)", "length_ang": 1.778, "bond_order": 0.5, "charge": -0.98, "hydrogen_bonds_accepted": 0}, {"atoms": "Si2–O15", "group": "OH", "length_ang": 1.674, "bond_order": 0.67, "charge": -0.86, "hydrogen_bonds_accepted": 1}], "imaginary_modes_counted_as_real_per_cm": ["12i"]}], "barrier": {"at_25_C_kJ_per_mol": {"ωB97M-V": 53.8, "PBE0-D3(BJ)": 54.6, "r²SCAN-D4": 53.1, "LC-ωPBE-D3(BJ)": 59.1, "ωB97M-V in C-PCM": 71.5}, "range_over_the_methods_kJ_per_mol": 18.4, "that_range_as_percent_of_ωB97M-V's_barrier": 34, "by_ωB97M-V_it_runs": "from intermediate 3 to saddle 4", "its_parts_by_ωB97M-V_kJ_per_mol": {"energy_in_a_vacuum": 157.8, "the_continuum": -90.3, "zero_point_energy": -9.0, "thermal_enthalpy": 3.4, "minus_T_times_entropy": -8.1}, "the_same_rise_by_the_structures'_B3LYP-D4_kJ_per_mol": 55.8}, "rates": [{"celsius": 25, "barrier_by_ωB97M-V_kJ_per_mol": 53.8, "log10_of_the_rate_per_second_with_1_mol_per_L_of_etchant_with_its_parts_together": {"ωB97M-V": 3.4, "PBE0-D3(BJ)": 3.2, "r²SCAN-D4": 3.5, "LC-ωPBE-D3(BJ)": 2.4, "ωB97M-V in C-PCM": 0.3}}, {"celsius": 80, "barrier_by_ωB97M-V_kJ_per_mol": 60.2, "log10_of_the_rate_per_second_with_1_mol_per_L_of_etchant_with_its_parts_together": {"ωB97M-V": 4.0, "PBE0-D3(BJ)": 4.7, "r²SCAN-D4": 5.1, "LC-ωPBE-D3(BJ)": 4.3, "ωB97M-V in C-PCM": 0.2}}, {"celsius": 160, "barrier_by_ωB97M-V_kJ_per_mol": 80.7, "log10_of_the_rate_per_second_with_1_mol_per_L_of_etchant_with_its_parts_together": {"ωB97M-V": 3.2, "PBE0-D3(BJ)": 4.0, "r²SCAN-D4": 4.3, "LC-ωPBE-D3(BJ)": 3.7, "ωB97M-V in C-PCM": 0.2}}], "another_path": {"mechanism": "associative: the centre takes a new group, and the bond breaks afterwards", "points": ["the reactants' complex", "saddle 1", "intermediate 1", "saddle 2", "intermediate 2", {"point": "saddle 5", "what": "Between the two ends of its descents, Si2–N5 breaks, H27 moves from O12 to O13 and H29 moves from O13 to N5.", "unstable_mode_per_cm": "139i", "that_mode_mostly_changes": ["N5–H29"], "free_energy_at_25_C_kJ_per_mol": {"ωB97M-V": 35.7, "PBE0-D3(BJ)": 34.3, "r²SCAN-D4": 28.9, "LC-ωPBE-D3(BJ)": 37.6, "ωB97M-V in C-PCM": 58.8}, "energy_without_thermal_terms_by_ωB97M-V_kJ_per_mol": -43.8, "centre": "Si2", "centre's_charge": 2.12, "centre's_neighbours": [{"atoms": "Si2–N5", "group": "NH₂(Si), which leaves", "length_ang": 3.016, "bond_order": 0.06, "charge": -1.02, "hydrogen_bonds_accepted": 0}, {"atoms": "Si2–F1", "group": "F", "length_ang": 1.577, "bond_order": 0.68, "charge": -0.56, "hydrogen_bonds_accepted": 0, "angle_from_the_leaving_atom": 74}, {"atoms": "Si2–F3", "group": "F", "length_ang": 1.59, "bond_order": 0.66, "charge": -0.57, "hydrogen_bonds_accepted": 0, "angle_from_the_leaving_atom": 174}, {"atoms": "Si2–F4", "group": "F", "length_ang": 1.578, "bond_order": 0.67, "charge": -0.56, "hydrogen_bonds_accepted": 0, "angle_from_the_leaving_atom": 70}, {"atoms": "Si2–O11", "group": "O(P)", "length_ang": 1.602, "bond_order": 0.73, "charge": -0.97, "hydrogen_bonds_accepted": 0, "angle_from_the_leaving_atom": 78}], "other_changing_bonds": [{"atoms": "N5–H29", "length_ang": 2.584, "bond_order": 0}, {"atoms": "O12–H27", "length_ang": 1.336, "bond_order": 0.31}, {"atoms": "O13–H27", "length_ang": 1.109, "bond_order": 0.52}], "other_imaginary_modes_counted_as_real_per_cm": ["22i"]}, "the products' complex"], "barrier_at_25_C_kJ_per_mol": {"ωB97M-V": 62.1, "PBE0-D3(BJ)": 55.1, "r²SCAN-D4": 55.6, "LC-ωPBE-D3(BJ)": 65.7, "ωB97M-V in C-PCM": 71.5}}, "other_minima": [{"point": "intermediate 4", "what": "an adduct", "molecules": "Si₂H₉PNO₅F₃ + H₃O⁺ + 2 H₂O", "free_energy_at_25_C_kJ_per_mol": {"ωB97M-V": -11.3, "PBE0-D3(BJ)": -6.1, "r²SCAN-D4": -14.6, "LC-ωPBE-D3(BJ)": -13.1, "ωB97M-V in C-PCM": 5.1}, "energy_without_thermal_terms_by_ωB97M-V_kJ_per_mol": -109.4, "centre": "Si2", "centre's_charge": 1.93, "centre's_neighbours": [{"atoms": "Si2–N5", "group": "NH₂(Si), which leaves", "length_ang": 1.949, "bond_order": 0.45, "charge": -0.93, "hydrogen_bonds_accepted": 0}, {"atoms": "Si2–F1", "group": "F", "length_ang": 1.679, "bond_order": 0.53, "charge": -0.64, "hydrogen_bonds_accepted": 0, "angle_from_the_leaving_atom": 88}, {"atoms": "Si2–F3", "group": "F", "length_ang": 1.706, "bond_order": 0.48, "charge": -0.6, "hydrogen_bonds_accepted": 1, "angle_from_the_leaving_atom": 89}, {"atoms": "Si2–F4", "group": "F", "length_ang": 1.679, "bond_order": 0.53, "charge": -0.64, "hydrogen_bonds_accepted": 0, "angle_from_the_leaving_atom": 89}, {"atoms": "Si2–O11", "group": "O(P)", "length_ang": 1.832, "bond_order": 0.44, "charge": -0.96, "hydrogen_bonds_accepted": 0, "angle_from_the_leaving_atom": 84}, {"atoms": "Si2–O12", "group": "OH", "length_ang": 1.749, "bond_order": 0.56, "charge": -0.81, "hydrogen_bonds_accepted": 1, "angle_from_the_leaving_atom": 177}], "imaginary_modes_counted_as_real_per_cm": ["21i"]}], "ways_into_side_wells": [{"from": "intermediate 3", "to": "an adduct", "point": "saddle 6", "what": "Between the two ends of its descents, Si2–O7 breaks, H20 moves from O12 to O7 and H26 moves from O13 to O14.", "unstable_mode_per_cm": "239i", "that_mode_mostly_changes": ["O13–H26", "O14–H26"], "free_energy_at_25_C_kJ_per_mol": {"ωB97M-V": 22.9, "PBE0-D3(BJ)": 27.4, "r²SCAN-D4": 15.9, "LC-ωPBE-D3(BJ)": 22.1, "ωB97M-V in C-PCM": 43.2}, "energy_without_thermal_terms_by_ωB97M-V_kJ_per_mol": -65.9, "centre": "Si2", "centre's_charge": 1.95, "centre's_neighbours": [{"atoms": "Si2–N5", "group": "NH₂(Si), which leaves", "length_ang": 1.906, "bond_order": 0.5, "charge": -0.94, "hydrogen_bonds_accepted": 0}, {"atoms": "Si2–F1", "group": "F", "length_ang": 1.653, "bond_order": 0.55, "charge": -0.61, "hydrogen_bonds_accepted": 0, "angle_from_the_leaving_atom": 93}, {"atoms": "Si2–F3", "group": "F", "length_ang": 1.665, "bond_order": 0.53, "charge": -0.61, "hydrogen_bonds_accepted": 1, "angle_from_the_leaving_atom": 89}, {"atoms": "Si2–F4", "group": "F", "length_ang": 1.662, "bond_order": 0.55, "charge": -0.62, "hydrogen_bonds_accepted": 0, "angle_from_the_leaving_atom": 89}, {"atoms": "Si2–O7", "group": "OH(P)", "length_ang": 2.124, "bond_order": 0.27, "charge": -0.83, "hydrogen_bonds_accepted": 0, "angle_from_the_leaving_atom": 85}, {"atoms": "Si2–O13", "group": "OH", "length_ang": 1.744, "bond_order": 0.57, "charge": -0.77, "hydrogen_bonds_accepted": 1, "angle_from_the_leaving_atom": 170}], "other_changing_bonds": [{"atoms": "O7–H20", "length_ang": 1.064, "bond_order": 0.58}, {"atoms": "O12–H20", "length_ang": 1.427, "bond_order": 0.24}, {"atoms": "O13–H26", "length_ang": 1.253, "bond_order": 0.37}, {"atoms": "O14–H26", "length_ang": 1.162, "bond_order": 0.46}]}, {"from": "an adduct", "to": "intermediate 4", "point": "saddle 7", "what": "Between the two ends of its descents, Si2–O11 forms.", "unstable_mode_per_cm": "67i", "that_mode_mostly_changes": ["Si2–O11"], "free_energy_at_25_C_kJ_per_mol": {"ωB97M-V": 28.2, "PBE0-D3(BJ)": 31.4, "r²SCAN-D4": 26.6, "LC-ωPBE-D3(BJ)": 30.6, "ωB97M-V in C-PCM": 44.1}, "energy_without_thermal_terms_by_ωB97M-V_kJ_per_mol": -73.6, "centre": "Si2", "centre's_charge": 1.99, "centre's_neighbours": [{"atoms": "Si2–N5", "group": "NH₂(Si), which leaves", "length_ang": 1.888, "bond_order": 0.52, "charge": -0.94, "hydrogen_bonds_accepted": 0}, {"atoms": "Si2–F1", "group": "F", "length_ang": 1.622, "bond_order": 0.6, "charge": -0.6, "hydrogen_bonds_accepted": 0, "angle_from_the_leaving_atom": 102}, {"atoms": "Si2–F3", "group": "F", "length_ang": 1.68, "bond_order": 0.51, "charge": -0.6, "hydrogen_bonds_accepted": 1, "angle_from_the_leaving_atom": 86}, {"atoms": "Si2–F4", "group": "F", "length_ang": 1.665, "bond_order": 0.55, "charge": -0.62, "hydrogen_bonds_accepted": 0, "angle_from_the_leaving_atom": 87}, {"atoms": "Si2–O11", "group": "O(P)", "length_ang": 2.761, "bond_order": 0.08, "charge": -1.04, "hydrogen_bonds_accepted": 0, "angle_from_the_leaving_atom": 69}, {"atoms": "Si2–O12", "group": "OH", "length_ang": 1.686, "bond_order": 0.68, "charge": -0.83, "hydrogen_bonds_accepted": 1, "angle_from_the_leaving_atom": 149}]}], "net_reaction": {"about": "That bond's reaction with the neutral reagent, between separate molecules in the continuum with no explicit water, each at 1 mol/L but for water, which is pure. Against eight measured equilibria, ωB97M-V's net reactions are 28 kJ/mol (109%) too favourable for the four in which HF replaces a borate's OH, and 6 (47%) off on average for the rest.", "smiles": "F[Si](F)(F)N[SiH3] + O=P(O)(O)O >> N[SiH3] + O=P(O)(O)O[Si](F)(F)F", "free_energy_at_25_C_kJ_per_mol": {"ωB97M-V": -6.0, "PBE0-D3(BJ)": -4.5, "r²SCAN-D4": -9.4, "LC-ωPBE-D3(BJ)": -3.5, "CCSD(T)": -8.1, "ωB97M-V in C-PCM": -10.7}, "energy_without_thermal_terms_by_ωB97M-V_kJ_per_mol": -6.4}, "starts_in_the_search": 9387, "series": ["Si–NHSiH₃, with NH₂ or F on the centre, in which what changes is the number of F groups on the centre", "Si–NHSiH₃, with OH or F on the centre, in which what changes is the number of F groups on the centre", "SiF–NHSiH₃, with F or NHSiH₃ on the centre, in which what changes is the number of NHSiH₃ groups on the centre", "SiF₃ bound to N, in which what changes is the group that leaves", "SiF₃ bound to SiH₃ through a bridge, in which what changes is the bridge", "SiF₃–NHSiH₃ with each etchant"], "structures_ang": {"the separate cluster": ["F -2.493 -0.786 0.443", "Si -0.960 -1.150 0.191", "F -0.866 -1.523 -1.352", "F -0.737 -2.488 1.025", "N 0.131 0.044 0.590", "Si 0.981 1.204 -0.412", "H 0.312 0.137 1.595", "H 0.671 2.580 0.040", "H 0.517 0.998 -1.800", "H 2.444 0.985 -0.320"], "the reactants' complex": ["F 0.693 1.509 2.593", "Si -0.311 0.270 2.686", "F 0.489 -1.027 2.184", "F -0.322 -0.004 4.277", "N -1.927 0.476 2.302", "Si -2.838 0.968 0.892", "O 0.540 3.052 -0.071", "P 0.557 1.581 -0.628", "O 2.074 1.264 -0.741", "O -0.033 1.711 -2.067", "O -0.186 0.591 0.219", "O -0.800 -0.528 -3.253", "O 2.938 -0.757 0.627", "O -0.475 -1.739 -0.930", "O 1.822 -2.764 -0.890", "H -2.525 0.339 3.122", "H -2.408 2.281 0.358", "H -4.226 1.112 1.402", "H -2.852 -0.039 -0.190", "H -0.340 3.462 0.016", "H 2.428 0.494 -0.176", "H -0.313 0.863 -2.534", "H -0.641 -1.416 -1.867", "H -0.227 -0.811 -3.986", "H -1.699 -0.491 -3.620", "H 2.430 -0.845 1.453", "H 3.872 -0.724 0.889", "H 0.465 -2.205 -0.916", "H -0.387 -0.887 -0.393", "H 2.346 -2.129 -0.345", "H 1.855 -3.609 -0.414"], "saddle 1": ["F 0.701 1.670 2.452", "Si -0.317 0.421 2.540", "F 0.485 -0.935 2.194", "F -0.308 0.254 4.160", "N -1.963 0.593 2.249", "Si -2.929 0.922 0.832", "O 0.459 3.051 -0.071", "P 0.511 1.571 -0.595", "O 1.997 1.159 -0.795", "O -0.148 1.746 -1.987", "O -0.212 0.596 0.302", "O -0.784 -0.468 -3.237", "O 2.885 -0.826 0.602", "O -0.485 -1.754 -0.947", "O 1.785 -2.806 -0.942", "H -2.514 0.529 3.108", "H -2.892 -0.169 -0.168", "H -2.573 2.201 0.177", "H -4.317 1.033 1.349", "H 0.777 3.172 0.843", "H 2.359 0.396 -0.223", "H -0.376 0.907 -2.503", "H -0.639 -1.387 -1.870", "H -0.181 -0.720 -3.957", "H -1.673 -0.453 -3.630", "H 2.364 -0.907 1.421", "H 3.815 -0.770 0.876", "H 0.458 -2.233 -0.944", "H -0.407 -0.942 -0.366", "H 2.316 -2.189 -0.382", "H 1.806 -3.663 -0.487"], "intermediate 1": ["F -2.285 0.508 1.240", "Si -0.920 -0.183 1.835", "F -0.773 -1.763 1.366", "F -1.743 -0.661 3.213", "N 0.305 0.633 2.689", "Si 1.755 1.391 2.105", "O 0.997 0.745 -1.933", "P -0.305 0.870 -1.098", "O -1.497 0.193 -1.838", "O -0.615 2.377 -1.076", "O -0.071 0.260 0.273", "O -1.187 -2.344 -2.497", "O -2.490 3.218 0.388", "O 0.585 -2.782 -0.666", "O 2.575 -1.194 -1.174", "H 0.206 0.612 3.703", "H 2.652 0.446 1.393", "H 2.470 1.892 3.307", "H 1.489 2.539 1.206", "H 1.644 0.015 -1.669", "H -1.404 -0.779 -2.084", "H -1.389 2.735 -0.476", "H -0.077 -2.665 -1.433", "H -0.905 -2.464 -3.420", "H -1.982 -2.893 -2.388", "H -2.683 2.452 0.958", "H -2.187 3.918 0.990", "H 1.396 -2.196 -0.855", "H 0.135 -2.414 0.138", "H 3.079 -0.944 -0.379", "H 3.226 -1.523 -1.816"], "saddle 2": ["F 1.047 1.303 2.225", "Si -0.202 0.295 1.957", "F 0.089 -1.326 1.928", "F -0.512 0.207 3.597", "N -1.822 0.940 1.612", "Si -2.802 0.210 0.299", "O 2.415 1.007 -0.646", "P 0.863 1.199 -0.820", "O 0.449 0.626 -2.224", "O 0.557 2.656 -0.740", "O 0.130 0.311 0.215", "O -0.354 -1.920 -2.260", "O -1.413 3.299 0.788", "O 1.030 -2.662 -0.214", "O 3.305 -1.523 -0.633", "H -2.376 1.017 2.472", "H -2.541 0.944 -0.954", "H -4.214 0.373 0.710", "H -2.471 -1.222 0.144", "H 2.754 0.067 -0.657", "H 0.157 -0.330 -2.257", "H -0.619 3.166 0.160", "H 0.452 -2.415 -1.021", "H -0.152 -2.408 -3.076", "H -1.315 -1.999 -2.134", "H -1.630 2.232 1.226", "H -1.126 3.887 1.509", "H 1.957 -2.258 -0.375", "H 0.650 -2.197 0.571", "H 3.966 -1.686 0.062", "H 3.729 -1.791 -1.467"], "intermediate 2": ["F -2.024 1.657 0.592", "Si -0.860 1.639 -0.535", "F -1.067 2.530 -1.872", "F -0.060 2.892 0.235", "N -1.799 0.195 -1.390", "Si -0.968 -0.662 -2.764", "O 1.394 0.439 1.879", "P 1.716 0.285 0.427", "O 2.165 -1.140 -0.010", "O 2.905 1.153 -0.061", "O 0.447 0.608 -0.450", "O -0.765 -0.368 2.864", "O -1.757 -1.626 0.915", "O 2.599 3.680 0.135", "O 0.431 -3.082 0.197", "H -2.728 0.523 -1.683", "H -0.095 0.309 -3.448", "H -0.211 -1.781 -2.180", "H -2.036 -1.146 -3.664", "H 0.156 -0.036 2.489", "H 0.692 -3.777 0.823", "H 2.829 2.173 0.056", "H 1.497 -1.893 0.098", "H -1.981 -0.502 -0.639", "H -0.592 -0.973 3.607", "H 2.936 4.066 0.959", "H -1.222 -0.915 2.098", "H 1.626 3.703 0.216", "H -2.530 -2.174 1.125", "H 0.339 -3.526 -0.663", "H -1.038 -2.250 0.641"], "saddle 3": ["F -2.450 2.154 0.159", "Si -1.024 1.637 -0.449", "F -0.239 2.924 0.219", "F -0.979 2.124 -1.989", "N -1.900 -0.016 -0.840", "Si -1.089 -1.171 -1.997", "O 1.488 0.913 2.010", "P 1.713 0.618 0.516", "O 2.327 -0.787 0.308", "O 2.697 1.645 -0.051", "O 0.352 0.639 -0.222", "O -0.975 0.859 2.328", "O -1.628 -1.607 1.602", "O 2.600 2.182 -2.493", "O 0.911 -2.735 1.235", "H -2.858 0.186 -1.153", "H -0.229 -2.063 -1.205", "H -2.186 -1.921 -2.643", "H -0.329 -0.386 -2.984", "H 0.472 0.912 2.287", "H 1.300 -3.125 2.035", "H 2.663 1.848 -1.084", "H 1.788 -1.578 0.673", "H -2.016 -0.537 0.055", "H -1.445 1.304 3.050", "H 1.689 2.419 -2.739", "H -1.304 -0.078 2.272", "H 2.819 1.411 -3.043", "H -2.246 -2.217 2.032", "H 0.854 -3.464 0.594", "H -0.775 -2.090 1.517"], "intermediate 3": ["F -1.657 2.959 -0.274", "Si -0.611 1.663 -0.377", "F 0.610 2.477 0.404", "F -0.052 2.099 -1.907", "N -2.032 0.669 -1.235", "Si -1.804 -1.082 -1.670", "O 2.181 0.006 1.338", "P 1.681 -0.471 -0.062", "O 1.520 -2.016 -0.069", "O 2.770 -0.157 -1.082", "O 0.323 0.152 -0.384", "O -1.328 1.082 1.251", "O 2.538 1.762 -2.603", "O 0.090 -0.380 2.873", "O -0.087 -2.884 1.798", "H -2.278 1.192 -2.086", "H -0.666 -1.189 -2.597", "H -1.640 -1.843 -0.422", "H -3.059 -1.476 -2.349", "H 1.491 -0.089 2.066", "H 0.208 -3.667 2.293", "H -0.072 -1.337 2.688", "H 0.907 -2.404 0.642", "H -2.871 0.753 -0.646", "H -0.792 0.527 1.909", "H 0.010 -0.247 3.831", "H -1.818 1.758 1.750", "H 1.611 2.051 -2.450", "H 2.687 0.700 -1.735", "H -0.959 -3.116 1.437", "H 3.098 2.509 -2.333"], "saddle 4": ["F -2.493 2.588 0.393", "Si -0.928 2.013 0.485", "F -0.395 3.260 1.375", "F -0.697 2.329 -1.097", "N -2.174 -0.363 -1.424", "Si -2.292 0.260 -3.023", "O 2.944 0.174 0.505", "P 1.789 0.706 -0.380", "O 1.282 -0.366 -1.369", "O 2.392 1.753 -1.371", "O 0.715 1.267 0.524", "O -1.411 0.702 1.409", "O -0.139 -1.414 1.978", "O 2.235 -0.664 2.857", "O 0.471 -2.594 -0.301", "H -3.020 -0.583 -0.900", "H -0.926 0.555 -3.514", "H -2.928 -0.656 -4.018", "H -3.114 1.496 -3.002", "H 2.707 -0.142 1.442", "H 1.176 -3.258 -0.214", "H 2.752 2.569 -0.977", "H 0.961 -1.249 -0.986", "H -1.441 -1.033 -1.204", "H -2.364 0.643 1.579", "H 2.222 0.032 3.537", "H -0.653 -0.549 1.738", "H 2.785 -1.380 3.220", "H 0.748 -1.145 2.373", "H -0.263 -3.042 -0.755", "H 0.059 -1.907 1.122"], "the products' complex": ["F 1.315 -2.399 3.865", "Si 0.541 -0.992 3.604", "F 0.903 -0.492 5.171", "F -1.054 -0.926 3.934", "N -1.560 0.413 -2.268", "Si -1.384 2.192 -2.661", "O -2.051 -2.445 1.450", "P -0.880 -1.556 0.865", "O -0.337 -2.377 -0.350", "O -1.337 -0.179 0.464", "O 0.192 -1.558 1.955", "O 0.871 -1.054 -2.226", "O 2.262 1.054 -1.138", "O 0.571 1.516 0.784", "O 1.327 0.333 2.950", "H -0.725 -0.142 -2.557", "H -1.339 2.277 -4.132", "H -0.124 2.608 -2.022", "H -2.569 2.850 -2.083", "H -2.824 -2.553 0.868", "H 2.343 1.803 -1.753", "H 0.949 1.111 1.640", "H -1.632 0.229 -1.237", "H 0.176 -1.864 -1.064", "H 1.377 -1.577 -2.867", "H 1.477 -0.350 -1.890", "H 3.165 0.878 -0.824", "H -0.238 0.924 0.580", "H 1.250 1.363 0.045", "H 1.716 0.932 3.607", "H -2.383 -0.019 -2.710"], "saddle 5": ["F -2.440 1.385 0.868", "Si -1.261 1.865 -0.064", "F -0.907 3.331 0.439", "F -1.764 2.053 -1.548", "N -2.189 -0.788 -1.158", "Si -0.941 -1.435 -2.184", "O 1.784 1.205 1.893", "P 1.615 1.005 0.436", "O 2.171 -0.331 -0.140", "O 2.246 2.137 -0.409", "O 0.058 0.963 0.050", "O -0.316 0.425 3.349", "O -0.941 -1.544 2.041", "O 1.589 2.261 -2.863", "O 1.321 -2.492 1.088", "H -2.907 -0.236 -1.630", "H -0.030 -2.237 -1.337", "H -1.440 -2.308 -3.284", "H -0.211 -0.306 -2.806", "H 0.516 0.763 2.917", "H 1.910 -2.825 1.786", "H 1.995 2.182 -1.412", "H 1.881 -1.176 0.328", "H -2.675 -1.477 -0.579", "H -0.081 0.190 4.261", "H 1.084 1.465 -3.101", "H -0.671 -0.656 2.649", "H 0.974 3.000 -3.007", "H -1.478 -1.249 1.283", "H 1.198 -3.232 0.469", "H -0.091 -1.940 1.666"], "intermediate 4": ["F -3.008 1.423 -0.268", "Si -1.530 0.686 -0.569", "F -0.813 1.562 0.707", "F -2.144 -0.174 -1.875", "N -1.107 2.154 -1.778", "Si -0.085 3.517 -1.161", "O 2.196 -0.867 0.100", "P 1.133 -1.035 -1.017", "O 0.486 -2.437 -0.942", "O 1.880 -1.102 -2.394", "O 0.153 0.105 -1.000", "O -1.815 -0.647 0.526", "O -0.448 -1.334 2.426", "O 1.335 0.605 2.023", "O 0.485 -3.609 1.366", "H -2.000 2.528 -2.122", "H 1.190 2.960 -0.679", "H 0.149 4.412 -2.317", "H -0.851 4.220 -0.117", "H 1.936 -0.257 0.879", "H 1.360 -3.938 1.632", "H 2.255 -0.264 -2.720", "H 0.485 -2.918 -0.046", "H -0.661 1.749 -2.611", "H -2.208 -1.429 0.111", "H 0.671 1.199 1.611", "H -1.078 -1.012 1.570", "H 1.902 1.144 2.597", "H 0.295 -0.670 2.472", "H -0.119 -4.367 1.445", "H -0.046 -2.205 2.152"], "saddle 6": ["F 2.174 1.866 -0.979", "Si 0.932 1.115 -0.187", "F 0.784 -0.140 -1.271", "F 0.805 2.242 1.028", "N -0.396 2.061 -1.176", "Si 0.100 2.823 -2.749", "O -0.716 0.215 0.806", "P -2.039 -0.506 0.270", "O -1.822 -2.043 0.380", "O -3.125 -0.318 1.397", "O -2.378 0.042 -1.059", "O -0.088 -0.315 3.157", "O 1.917 0.099 0.832", "O 1.814 -2.302 1.065", "O 0.246 -2.854 -0.982", "H -1.191 1.412 -1.350", "H -1.157 3.253 -3.400", "H 0.786 1.798 -3.553", "H 0.954 3.983 -2.439", "H -0.458 -0.013 1.812", "H -1.068 -2.422 -0.178", "H -3.517 0.572 1.452", "H 0.399 -1.157 3.177", "H -0.794 2.788 -0.568", "H -0.878 -0.461 3.705", "H 1.872 -1.148 0.941", "H 2.167 0.490 1.684", "H 2.707 -2.680 0.991", "H 1.277 -2.656 0.295", "H 0.458 -2.097 -1.559", "H 0.235 -3.648 -1.541"], "saddle 7": ["F -3.224 2.088 -0.024", "Si -2.058 1.001 -0.326", "F -0.954 1.620 0.778", "F -2.826 0.213 -1.576", "N -1.047 1.886 -1.653", "Si -0.042 3.343 -1.215", "O 2.391 -0.234 -0.163", "P 1.460 -1.020 -1.152", "O 1.657 -2.557 -0.887", "O 2.117 -0.803 -2.571", "O 0.049 -0.575 -1.161", "O -2.271 -0.325 0.693", "O -0.556 -1.318 2.301", "O 1.220 0.567 2.040", "O 0.402 -3.517 1.243", "H -1.665 2.094 -2.449", "H 1.156 2.856 -0.512", "H 0.314 3.972 -2.504", "H -0.879 4.240 -0.399", "H 1.978 0.076 0.702", "H 0.990 -3.992 1.855", "H 3.050 -1.064 -2.663", "H 1.198 -2.930 -0.076", "H -0.418 1.136 -1.992", "H -2.816 -1.035 0.319", "H 0.588 1.254 1.750", "H -1.262 -0.931 1.658", "H 1.739 0.944 2.769", "H 0.204 -0.650 2.308", "H -0.289 -4.157 0.999", "H -0.205 -2.181 1.906"]}, "run_times": ["search by a learned potential (OrbMol-v2) plus a model of solvation (31 atoms): 925 s on 32 vCPUs (AMD EPYC).", "convergence of saddles, with the descents to their ends, by B3LYP-D4 in C-PCM water, in PySCF, 9 runs (31 atoms): 500 to 1,294 s each on 16 vCPUs (AMD EPYC, Intel Xeon).", "relaxation of the lowest candidates by B3LYP-D4 in C-PCM water, in PySCF, 7 runs (31 atoms): 115 to 980 s each on 16 vCPUs (AMD EPYC, Intel Xeon).", "vibrations by B3LYP-D4 in C-PCM water, in PySCF, 13 runs (31 atoms): 823 to 1,133 s each on 32 vCPUs (AMD EPYC, Intel Xeon).", "def2-TZVPD single points in PySCF, in four functionals in SMD water, and in ωB97M-V also in C-PCM and a vacuum, 15 runs (31 atoms): 752 to 1,274 s each on 8 vCPUs (AMD EPYC, Intel Xeon).", "search by a learned potential (OrbMol-v2) plus a model of solvation, 3 runs (7 to 10 atoms): 22 to 213 s each on 4 vCPUs (AMD EPYC).", "relaxation of the lowest candidates by B3LYP-D4 in C-PCM water, in PySCF, 4 runs (7 to 11 atoms): 19 to 437 s each on 4 vCPUs (AMD EPYC).", "vibrations by B3LYP-D4 in C-PCM water, in PySCF, 3 runs (7 to 10 atoms): 32 to 110 s each on 4 vCPUs (AMD EPYC).", "search by a learned potential (OrbMol-v2) plus a model of solvation, 3 runs (11 to 21 atoms): 78 to 1,065 s each on 16 vCPUs (AMD EPYC, Intel Xeon).", "relaxation of the lowest candidates by B3LYP-D4 in C-PCM water, in PySCF, 2 runs (21 atoms): 169 to 338 s each on 8 vCPUs (AMD EPYC).", "vibrations by B3LYP-D4 in C-PCM water, in PySCF, 3 runs (11 to 21 atoms): 85 to 357 s each on 16 vCPUs (AMD EPYC, Intel Xeon).", "def2-TZVPD single points in PySCF, in four functionals in SMD water, and in ωB97M-V also in C-PCM and a vacuum, 6 runs (7 to 21 atoms): 45 to 501 s each on 4 vCPUs (AMD EPYC, Intel Xeon)."]}